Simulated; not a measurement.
{"formula": "Pb2FePuO8", "space_group": "Cmmm", "property": "relaxed structure and formation energy", "method": {"name": "r²SCAN+U (U = 2.5 eV on Fe and 1 eV on Pu)", "program": "dft", "known_error": "On 18 oxides and halides of Np and Pu in our tests, each left out of the fit of its elements' energies, it missed measured formation enthalpies by 0.04 eV per atom on average, but, partly against estimated enthalpies, it put some halides 0.05 to 0.27 too low."}, "notes": ["A learned potential took the relaxation's first steps, and DFT finished it. No distortion of lower symmetry was looked for, except any that an order of spins or orbitals brings, so the crystal may be unstable against one.", "The values with spin–orbit coupling rest on a further run, with no atom moved and the spins started along c. All the others leave it out. Without spin–orbit coupling, the formation energy of a compound of Pb or Bi is probably too low.", "The hull is built from a list of measured and predicted phases of these elements, in the same method. Most of those were relaxed by a learned potential and then loosely by DFT, which in a few left the potential's cell as it was.", "The energies of the metals with a U, and of O₂, F₂ and Cl₂, each have a shift that is fitted to measured formation enthalpies.", "The density takes Pu's mass number as 244.", "A label such as O1 counts that element's sites, in the structure's order.", "The formation energy is relative to fcc Pb, Fe's fitted energy, Pu's fitted energy and O₂'s fitted energy.", "Our list of phases has no other structure of this formula, so none was compared.", "The moments on plutonium are the spins alone, without the orbital moment, which opposes the spin and is usually as large or larger. The real moments on plutonium, and their order, may be quite different, or they may vanish.", "Plutonium has no stable isotope, so this crystal is radioactive.", "Its gap is called direct or indirect in the zone of the magnetic cell, which is twice as large as the crystal's primitive cell and folds its bands.", "The formation energy isn't corrected for spin–orbit coupling.", "In our tests on oxides, the gap in r²SCAN with a U missed measured ones by 0.5 eV on average, and was about as often too wide as too narrow.", "r²SCAN+U can choose the wrong magnetic order, or give one to a crystal that really has none."], "caution": "Some of these results are doubtful; see the notes after them.", "values": {"formation_energy_eV_per_atom": -1.703, "energy_above_hull_meV_per_atom": 86, "band_gap_eV": 1.27, "gap_is_direct": false, "least_direct_gap_eV": 1.4, "density_g_per_cm3": 8.72, "volume_Å3_per_atom": 13.36, "magnetic_order": "antiferromagnetic", "kind_of_order_is_decided_in_this_method": true, "net_moment_μB_per_formula_unit": 0.0, "band_gap_with_spin_orbit_eV": 1.24, "dimensions_of_bonding": 3, "is_polar": false, "nearest_neighbours_Å": {"Fe–O": 2.04, "Pu–O": 2.13, "Pb–O": 2.15}, "neighbours": {"Pb": "6 O (2 at 2.15, 2 at 2.18 and 2 at 2.19 Å) [PbO₆ octahedron, angles 76 to 99°]", "Fe": "6 O (2 at 2.04 and 4 at 2.06 Å) [FeO₆ octahedron, angles 78 to 102°]", "Pu": "6 O (4 at 2.13 and 2 at 2.15 Å) [PuO₆ octahedron, angles 75 to 105°]", "O1": "1 Fe at 2.04 Å and 2 Pb at 2.15 Å", "O2": "1 Pu at 2.15 Å and 2 Pb at 2.18 Å", "O3": "1 Fe at 2.06 Å, 1 Pu at 2.13 Å and 1 Pb at 2.19 Å"}, "shortest_distances_of_other_pairs_Å": {"Pb–Pb": 3.15, "Fe–Pu": 3.29, "Pb–Fe": 3.83, "Pb–Pu": 3.88}, "lowest_mixture_of_other_formulas": [{"formula": "PbO2", "space_group": "P4_2/mnm", "share_of_atoms": 0.5, "formation_energy_eV_per_atom": -1.063, "structure_is_from": "the Materials Project"}, {"formula": "PuO2", "space_group": "Fm-3m", "share_of_atoms": 0.25, "formation_energy_eV_per_atom": -3.613, "structure_is_from": "the Materials Project"}, {"formula": "Fe2O3", "space_group": "R-3c", "share_of_atoms": 0.208, "formation_energy_eV_per_atom": -1.703, "structure_is_from": "the Materials Project"}, {"formula": "O2", "share_of_atoms": 0.042}], "energy_above_that_mixture_meV_per_atom": 86}, "structure": {"cell": {"a": 6.994, "b": 6.973, "c": 6.577}, "sites": [["Pb", "4k", 0, 0, 0.2397], ["Fe", "2b", 0.5, 0, 0], ["Pu", "2c", 0.5, 0, 0.5], ["O", "4g", 0.2088, 0, 0], ["O", "4h", 0.1924, 0, 0.5], ["O", "8n", 0, 0.3141, 0.243]], "relaxed_in": "r²SCAN+U (U = 2.5 eV on Fe and 1 eV on Pu)", "before_relaxation": {"source": "a calculated one from the Alexandria database", "space_group": "Cmmm", "cell": {"a": 7.112, "b": 7.161, "c": 6.601}, "sites": [["Pb", "4k", 0, 0, 0.2418], ["Fe", "2b", 0.5, 0, 0], ["Pu", "2c", 0.5, 0, 0.5], ["O", "4g", 0.2113, 0, 0], ["O", "4h", 0.1957, 0, 0.5], ["O", "8n", 0, 0.3194, 0.2492]]}}, "notes_on_the_results": {"notes": ["Through its 6 O, Pb shares edges with 2 Pb, and corners with 4 Fe and 4 Pu. Through its 6 O, Fe shares edges with 2 Pu, and corners with 8 Pb. Through its 6 O, Pu shares edges with 2 Fe, and corners with 8 Pb.", "Occupations of the d and f shells' natural orbitals, out of 1 for each spin, with U = 2.5 eV on Fe and 1 eV on Pu: Fe, majority 1.00 × 2, 0.99 × 2, 0.98 and minority 0.27, 0.24, 0.10, 0.09, 0.06; Pu, majority 0.98 × 3, 0.33, 0.30, 0.29, 0.02 and minority 0.22, 0.19 × 2, 0.08, 0.06 × 2, 0.01. These 5f orbitals are found without spin–orbit coupling, which would mix them, so the real states are combinations of them.", "The electrons with a U may settle in several states, and this is the lowest that a search found in this cell."]}, "run_times": {"relaxation_and_ground_state": ["The learned potential PET-OMat, first guess at the structure, which DFT may not use (12 atoms): 10 s on 4 vCPUs (AMD EPYC).", "r²SCAN+U single point, 14 runs: from 31 s (12 atoms, 108 k-points, light settings) to 3.7 min (12 atoms, 72 k-points, spin-polarised) on 4 vCPUs (Intel Xeon), summing to 25 min.", "r²SCAN+U single point, 9 runs (spin-polarised): from 25 s to 2.1 min (both of those: 24 atoms, 54 k-points, light settings) on 16 vCPUs (Intel Xeon), summing to 12 min.", "r²SCAN+U search for the lowest filling of the orbitals, 3 runs (spin-polarised, light settings): from 2.0 min (12 atoms, 18 k-points) to 3.2 min (12 atoms, 3×3×3 k-mesh) on 4 vCPUs (Intel Xeon), summing to 8.2 min.", "r²SCAN+U relaxation, 6 runs (spin-polarised): from 2.5 min (12 atoms, 256 k-points, 2 steps) to 9.2 min (24 atoms, 128 k-points, 2 steps) on 16 vCPUs (Intel Xeon), summing to 30 min.", "r²SCAN+U single point with band energies, 3 runs (24 atoms, spin-polarised): from 36 s (16 k-points, bands at 12 k-points) to 3.5 min (128 k-points, bands at 139 k-points) on 16 vCPUs (Intel Xeon), summing to 6.4 min.", "r²SCAN+U+SOC single point with band energies (24 atoms, 16 k-points, bands at 12 k-points): 3.5 min on 16 vCPUs (Intel Xeon).", "Together these used 16 vCPU-hours."]}}